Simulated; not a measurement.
{"material": "amorphous Al₇₇Hf₂₃ oxynitride with 6% N", "family": "amorphous high-κ oxides", "design": {"base": "Al", "second": "Hf", "second_percent": 23, "third": null, "third_percent": 0, "fourth": null, "fourth_percent": 0, "nitrogen": 6}, "nominal_atomic_percent": {"Al": 29.98, "Hf": 8.96, "N": 3.66, "O": 57.4}, "method": "One cell of this glass, which learned potentials quenched from the melt and DFT then relaxed. One cell's values scatter about the glass's. Springs kept the hot anions from pairing. So fast a quench leaves more disorder than a real glass has, and the composition may really crystallise or unmix. VASP then calculated the cells in r²SCAN+rVV10 at one k-point, without spin. A cell counts as relaxed if no force is over 0.15 eV/Å. A learned potential proposes how the ions follow a strain or a field, and directions in which it slides are pinned. That can leave one cell's modulus a fifth too high. The moduli are Voigt's averages, an upper bound. Neighbours are counted within 1.32 times the cation's usual distance to its three nearest anions, and their means are over the cations. The mean bond length averages each kind of bond's median. The formation energy is from the elements' crystals and molecules, whose runs had their own cutoff and k-meshes, with no correction. The electrons' responses are plain r²SCAN's. The spectrum is of independent electrons on a finer mesh, with the empty bands raised by HSE06's shift. Tauc's line is fitted where α is 30,000 to 200,000 per cm, and no gap is given where it ends well below the cells' lowest transitions. The index is at 633 nm, from ε∞ in a finite field, with that spectrum's dispersion.", "check_against_measurements": {"summary": "Against measurements on dense films and bulk glasses of oxides and oxynitrides, this method's mean error, and its root-mean-square error in a change, were: density 1% low and 5% (45 cases); Young's modulus 18% low and 21% (29 cases); index 1% high and 3% (34 cases); dielectric constant κ 3% low and 37% (76 cases); Tauc gap 13% low and 23% (31 cases, and 1 with no value). Over amorphous materials of all sorts, they were 1% high and 2% for 50 bond lengths, and 1% high and 13% for 53 coordination numbers. No formation energy or thermal conductivity was compared.", "properties": {"density": {"bar": "met", "least_change_taken_as_resolved": "12%"}, "Young's modulus": {"bar": "missed, with an error in a change of 21% (23% among films), against a bar of 11% and 64% for predicting no change", "least_change_taken_as_resolved": "26%"}, "refractive index": {"bar": "missed, with an error in a change of 4.1% among films, against a bar of 3.5% and 19% for predicting no change", "least_change_taken_as_resolved": "7%"}, "dielectric constant κ": {"bar": "missed, with an error in a change of 37% (45% among films), against a bar of 15% and 90% for predicting no change", "least_change_taken_as_resolved": "57%"}, "Tauc gap": {"bar": "missed, with an error in a change of 23%, against a bar of 9% and 39% for predicting no change", "least_change_taken_as_resolved": "26%"}, "mean bond length": {"bar": "missed, with an error in a change of 2.7% among films, against a bar of 2% and 22% for predicting no change", "least_change_taken_as_resolved": "4%"}, "mean coordination number": {"bar": "missed, with an error in a change of 13% (15% among films), against a bar of 10% and 69% for predicting no change", "least_change_taken_as_resolved": "17%"}}}, "atoms_in_the_cell": {"Al": 30, "Hf": 9, "N": 4, "O": 57}, "density_g_per_cm3": 5.129, "youngs_modulus_gpa": 171.47, "mean_coordination": 5.051, "mean_bond_length_angstrom": 1.908, "formation_energy_ev_per_atom": -3.208, "bulk_modulus_gpa": 128.906, "shear_modulus_gpa": 67.07, "failures": [], "structure_from_the_learned_potential": {"cubic_cell_side_angstrom": 10.318, "positions_angstrom": {"Al": [[1.973, 4.309, 5.397], [2.665, 9.081, 7.97], [3.489, 0.101, 10.047], [3.144, 6.45, 6.149], [4.213, 4.754, 0.475], [0.538, 1.092, 8.525], [2.03, 3.295, 1.023], [7.766, 7.832, 3.646], [6.583, 3.637, 9.78], [8.907, 4.525, 7.526], [3.986, 4.32, 3.24], [5.577, 8.811, 1.444], [0.563, 7.21, 4.542], [0.002, 6.626, 9.208], [9.521, 3.823, 9.957], [7.244, 6.197, 0.627], [0.086, 2.096, 5.843], [8.779, 0.58, 3.534], [8.053, 0.32, 6.758], [5.723, 1.589, 8.41], [4.582, 1.661, 1.704], [8.662, 5.094, 5.08], [3.029, 1.591, 7.118], [1.67, 0.343, 1.789], [5.021, 8.322, 4.013], [1.835, 4.109, 8.426], [10.099, 9.108, 6.67], [6.585, 6.829, 6.425], [2.714, 9.469, 4.946], [1.987, 2.035, 3.808]], "Hf": [[6.79, 3.435, 2.637], [4.73, 7.113, 8.878], [5.716, 1.254, 4.917], [5.259, 4.106, 6.356], [8.464, 0.847, 0.299], [2.535, 7.396, 1.489], [8.038, 8.432, 8.787], [9.903, 3.233, 2.706], [9.704, 8.251, 1.576]], "N": [[9.973, 0.696, 6.915], [8.448, 1.832, 2.135], [7.559, 5.308, 6.514], [0.146, 4.894, 8.624]], "O": [[9.169, 6.729, 4.592], [8.143, 3.725, 8.836], [6.405, 7.411, 4.803], [7.752, 4.334, 0.875], [5.792, 5.336, 9.918], [1.884, 2.359, 5.616], [3.509, 7.801, 4.976], [8.426, 4.297, 3.571], [4.044, 1.163, 8.62], [0.037, 10.157, 1.305], [0.75, 7.249, 0.339], [6.222, 3.337, 4.769], [10.093, 8.046, 8.151], [1.172, 3.86, 3.873], [0.951, 8.694, 5.441], [1.651, 2.373, 8.038], [4.047, 8.971, 9.098], [7.715, 0.719, 4.943], [5.5, 4.963, 2.63], [4.967, 0.059, 0.893], [2.948, 1.496, 0.808], [9.687, 3.764, 6.062], [5.927, 1.61, 2.888], [1.016, 7.504, 2.866], [9.932, 1.989, 9.762], [5.181, 3.184, 0.85], [2.953, 4.714, 1.868], [1.223, 2.089, 2.146], [2.779, 4.611, 7.049], [8.103, 6.948, 2.077], [8.245, 9.158, 0.445], [6.797, 1.773, 9.849], [2.815, 3.953, 9.862], [8.206, 0.066, 8.631], [2.836, 7.365, 7.671], [4.352, 2.267, 6.145], [6.392, 7.827, 7.859], [8.34, 8.858, 6.57], [3.637, 2.543, 3.217], [1.697, 10.155, 8.997], [4.539, 9.984, 4.578], [9.032, 9.125, 3.383], [4.305, 7.851, 2.398], [6.393, 0.893, 6.956], [8.573, 6.642, 9.756], [6.139, 7.707, 0.163], [2.762, 10.196, 6.588], [6.461, 8.931, 2.944], [4.915, 6.122, 6.858], [1.459, 6.028, 5.464], [10.112, 1.624, 4.176], [2.548, 9.297, 1.018], [3.695, 4.838, 4.876], [2.129, 0.216, 3.579], [3.551, 6.424, 0.044], [0.319, 4.065, 0.995], [5.648, 3.37, 8.181]]}}, "structure_relaxed_by_dft": {"cubic_cell_side_angstrom": 10.309, "positions_angstrom": {"Al": [[1.971, 4.301, 5.397], [2.662, 9.071, 7.966], [3.478, 0.096, 10.044], [3.145, 6.437, 6.136], [4.219, 4.76, 0.479], [0.529, 1.091, 8.525], [2.031, 3.293, 1.026], [7.758, 7.823, 3.644], [6.58, 3.634, 9.77], [8.902, 4.528, 7.523], [3.98, 4.331, 3.235], [5.577, 8.804, 1.442], [0.556, 7.201, 4.541], [0.009, 6.617, 9.194], [9.503, 3.823, 9.959], [7.238, 6.194, 0.626], [0.086, 2.101, 5.84], [8.777, 0.578, 3.533], [8.05, 0.33, 6.757], [5.709, 1.59, 8.413], [4.578, 1.657, 1.698], [8.647, 5.09, 5.076], [3.02, 1.584, 7.107], [1.666, 0.338, 1.791], [5.019, 8.313, 4.006], [1.842, 4.098, 8.422], [10.092, 9.106, 6.66], [6.574, 6.826, 6.42], [2.712, 9.456, 4.94], [1.984, 2.037, 3.803]], "Hf": [[6.781, 3.426, 2.633], [4.727, 7.107, 8.86], [5.718, 1.252, 4.918], [5.247, 4.101, 6.355], [8.454, 0.833, 0.302], [2.531, 7.373, 1.491], [8.04, 8.422, 8.768], [9.893, 3.238, 2.708], [9.703, 8.24, 1.576]], "N": [[9.969, 0.693, 6.906], [8.434, 1.837, 2.143], [7.549, 5.306, 6.516], [0.152, 4.884, 8.617]], "O": [[9.154, 6.726, 4.588], [8.135, 3.719, 8.823], [6.394, 7.393, 4.792], [7.765, 4.329, 0.868], [5.794, 5.332, 9.909], [1.887, 2.361, 5.609], [3.507, 7.79, 4.965], [8.41, 4.298, 3.568], [4.032, 1.157, 8.611], [0.031, 10.148, 1.308], [0.752, 7.239, 0.337], [6.208, 3.331, 4.757], [10.09, 8.038, 8.136], [1.182, 3.858, 3.865], [0.951, 8.687, 5.428], [1.645, 2.367, 8.029], [4.042, 8.962, 9.096], [7.715, 0.717, 4.943], [5.492, 4.974, 2.611], [4.96, 0.057, 0.893], [2.945, 1.495, 0.808], [9.677, 3.765, 6.059], [5.918, 1.6, 2.886], [1.017, 7.478, 2.867], [9.919, 1.99, 9.763], [5.18, 3.187, 0.859], [2.946, 4.729, 1.865], [1.218, 2.083, 2.142], [2.788, 4.602, 7.042], [8.097, 6.939, 2.072], [8.243, 9.136, 0.438], [6.785, 1.776, 9.85], [2.825, 3.944, 9.857], [8.205, 0.075, 8.628], [2.836, 7.358, 7.657], [4.346, 2.261, 6.141], [6.383, 7.824, 7.849], [8.33, 8.855, 6.567], [3.63, 2.555, 3.198], [1.694, 10.146, 8.994], [4.537, 9.973, 4.58], [9.029, 9.114, 3.382], [4.3, 7.851, 2.388], [6.396, 0.915, 6.959], [8.567, 6.632, 9.735], [6.135, 7.701, 0.162], [2.753, 10.181, 6.582], [6.46, 8.928, 2.943], [4.908, 6.115, 6.851], [1.457, 6.021, 5.464], [10.111, 1.63, 4.17], [2.539, 9.284, 1.019], [3.694, 4.844, 4.872], [2.129, 0.214, 3.579], [3.551, 6.421, 0.038], [0.325, 4.062, 0.992], [5.629, 3.37, 8.183]]}}, "run_times": ["melt and quench on the learned potential PET-MAD-S 1.6 (with VASP's single points, to correct its pressure), 6 runs (98 to 103 atoms): 5,927 to 10,222 s each on 4 vCPUs (AMD EPYC).", "r²SCAN+rVV10 relaxation in VASP, 6 runs (98 to 103 atoms): 323 to 523 s each on 16 vCPUs (AMD EPYC).", "r²SCAN response to a field in VASP, 4 runs (98 to 100 atoms): 519 to 1,683 s each on 16 vCPUs (AMD EPYC, Intel Xeon).", "r²SCAN+rVV10 force constants in VASP, 4 runs (98 to 100 atoms): 387 to 719 s each on 16 vCPUs (AMD EPYC, Intel Xeon).", "r²SCAN+rVV10 elastic constants in VASP, 6 runs (98 to 103 atoms): 534 to 1,084 s each on 16 vCPUs (AMD EPYC, Intel Xeon).", "HSE06 levels in VASP, 4 runs (98 to 100 atoms): 156 to 223 s each on 16 vCPUs (AMD EPYC).", "r²SCAN optical spectrum in VASP, 4 runs (98 to 100 atoms): 410 to 564 s each on 16 vCPUs (AMD EPYC)."]}